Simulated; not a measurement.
{"formula": "Ca2Ge", "space_group": "Pnma", "property": "an insulator's quasiparticle gap, with spin–orbit coupling", "method": {"name": "G₀W₀ with spin–orbit coupling, starting from the crystal as relaxed in r²SCAN", "program": "dft", "run_in": "G₀W₀ with spin–orbit coupling", "as_run": ["G₀W₀ from r²SCAN, by the DFT code, on the structure that r²SCAN relaxed in the DFT code, with the screening's full dependence on frequency and without phonons. Each band edge is then moved as spin–orbit coupling moves it in r²SCAN."], "by_quantity": ["band gap, least direct gap: G₀W₀ from r²SCAN, plus r²SCAN's shift by spin–orbit coupling"], "in_general": "One step of many-body perturbation theory corrects the band edges, usually r²SCAN's. With elements beyond Ni, each then moves as spin–orbit coupling moves it in r²SCAN. Excitons and phonons are left out. On 23 heavy-atom crystals it missed measured gaps by 0.2 eV on average and 0.9 at worst, mostly too wide. Beyond those, CsF's was 0.8 too narrow. Copper's filled d levels make gaps about 1 eV too narrow, probably partly because our basis is incomplete. The DFT code calculates the quasiparticle levels, and r²SCAN's with and without the coupling. Our own scripts extrapolate the first in plane waves and k-points, interpolate them onto the crystal's denser bands, and add the coupling's effect.", "caveats": ["No parameter was fitted to measurement, but r²SCAN is G₀W₀'s usual start here because it came nearest to measured gaps in tests, which may have included this crystal.", "This is the usual orthorhombic Ca₂Ge. A hexagonal structure has also been reported, whose bonds are implausible."]}, "notes": ["G₀W₀ from r²SCAN, by the DFT code, on the structure that r²SCAN relaxed in the DFT code, with the screening's full dependence on frequency and without phonons. Each band edge is then moved as spin–orbit coupling moves it in r²SCAN."], "structure": {"cell": {"a": 7.654, "b": 4.832, "c": 9.015}, "sites": [["Ca", "4c", 0.0188, 0.25, 0.1768], ["Ca", "4c", 0.1531, 0.25, 0.5757], ["Ge", "4c", 0.2536, 0.25, 0.8966]], "relaxed_in": "r²SCAN", "starting_structure": "a calculated one from the Materials Project"}, "values": {"band_gap_by_G₀W₀_plus_r²SCAN's_shift_by_spin–orbit_coupling_in_eV": 0.95, "least_direct_gap_by_G₀W₀_plus_r²SCAN's_shift_by_spin–orbit_coupling_in_eV": 0.95, "excess_of_the_least_direct_gap_over_the_band_gap_by_G₀W₀_plus_r²SCAN's_shift_by_spin–orbit_coupling_in_eV": 0}, "notes_on_the_results": {"notes": ["Band gap in G₀W₀, with spin–orbit coupling: 0.95 eV, direct, at Γ. Without the coupling the band gap is 0.95 eV. The steps and the error that follow are of that gap.", "In r²SCAN, G₀W₀'s two edge states lie 0.60 eV apart. With bare exact exchange in place of r²SCAN's exchange and correlation they would lie 4.9 eV apart, so screening takes back 4.0 eV. The quasiparticles' weights Z are 0.73 at the top and 0.74 at the bottom.", "Convergence: 54 k-points, with the screening and the empty bands cut off at 100 eV, give an unconverged 0.89 eV. Extrapolating the mesh, from 24 and 54 points, changes that by +0.02 eV. Extrapolating the basis, by runs with harder PAW files and cutoffs of up to 260 eV on a coarser mesh, and by a remainder that is fitted to higher cutoffs in small cells, changes it by +0.05 eV. The numerical error is about ±0.06 eV, mostly from the basis."], "on_the_method": {"caveats": ["The numerical error is about ±0.06 eV, mostly from the basis."], "uncertainty_of_the_calculation": {"band gap": "0.06 eV"}}}, "run_times": {"this_calculation": ["G₀W₀@r²SCAN quasiparticle energies with their ground state, 2 runs (12 atoms): 28 s (24 k-points, 825 bands, 100 eV screening cutoff) and 88 s (2 k-points, 3,242 bands, 260 eV screening cutoff) on 16 vCPUs (AMD EPYC).", "G₀W₀@r²SCAN quasiparticle energies with their ground state (12 atoms, 54 k-points, 825 bands, 100 eV screening cutoff): 42 s on 60 vCPUs (AMD EPYC).", "G₀W₀@r²SCAN quasiparticle energies with their ground state, 3 runs (12 atoms, 2 k-points): from 15 s (825 bands, 100 eV screening cutoff) to 83 s (1,673 bands, 165 eV screening cutoff) on 4 vCPUs (Intel Xeon), summing to 2.4 min.", "r²SCAN single point with band energies (12 atoms, 72 k-points, bands at 18 k-points): 12 s on 4 vCPUs (Intel Xeon).", "r²SCAN+SOC single point with band energies (12 atoms, 54 k-points, with a search for the band edges over many further k-points): 36 s on 16 vCPUs (AMD EPYC).", "Together these used 93 vCPU-minutes."]}}